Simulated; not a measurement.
{"formula": "Sc3Ru2PdIn3", "space_group": "P-62m", "property": "electric field gradients and quadrupole couplings", "method": {"name": "r²SCAN", "program": "our DFT code", "known_error": "In our tests on 74 crystals, 83 quadrupole couplings of various elements lay typically 10% from the measured ones, and within 25% four times in five, though small ones can be far off."}, "notes": ["The gradients are for atoms at rest. Vzz is the tensor's principal value of largest size. A coupling is the size of eQVzz/h, for the isotope's tabulated quadrupole moment Q (Stone, IAEA, INDC(NDS)-0833, 2021).", "Spin–orbit coupling is left out, which can move the gradients at and beside In. In our tests it moved some heavy elements' by next to nothing, and Bi's in Bi₂Se₃ by over half.", "The gradient at Pd is what is left of large parts that cancel. In our repeats of gradients over 0.3 × 10²¹ V/m² that passed our other checks, our DFT code's and VASP's sizes differed by over a quarter at 3 of 36 sites of Pd and 12 of 55 of Pt."], "caution": "Some of these results are doubtful; see the notes after them.", "values": {"sites": {"Sc": {"Vzz_1e21_V_per_m2": 2.66, "asymmetry": 0.14, "isotope": "45Sc", "quadrupole_coupling_size_MHz": 14.1, "highest_NQR_line_MHz": 3.02}, "Ru": {"Vzz_1e21_V_per_m2": 5.76, "asymmetry": 0.0, "isotope": "101Ru", "quadrupole_coupling_size_MHz": 64.0, "highest_NQR_line_MHz": 19.2}, "Pd": {"Vzz_1e21_V_per_m2": 5.92, "asymmetry": 0.0, "isotope": "105Pd", "quadrupole_coupling_size_MHz": 94.5, "highest_NQR_line_MHz": 28.4}, "In": {"Vzz_1e21_V_per_m2": 9.99, "asymmetry": 0.23, "Vzz_axis": "along c", "isotope": "115In", "quadrupole_coupling_size_MHz": 186, "highest_NQR_line_MHz": 30.9}}}, "structure": {"cell": {"a": 7.604, "c": 3.398}, "sites": [["Sc", "3f", 0.3995, 0, 0], ["Ru", "2d", "1/3", "2/3", 0.5], ["Pd", "1a", 0, 0, 0], ["In", "3g", 0.7229, 0, 0.5]], "relaxed_in": "r²SCAN", "starting_structure": "a calculated one from the Alexandria database"}, "ground_state": {"method": "r²SCAN", "program": "our DFT code", "energy_above_hull_meV_per_atom": 72, "magnetic_order": "none"}, "notes_on_the_results": {"notes": ["By Löwdin's projections, In's p orbital along the axis of Vzz holds 0.74 electrons, and the two across it 0.82 each on average. These counts move charge from anions to cations, so they compare only between sites with like neighbours, and to about 0.03 electron. In our tests an imbalance of under 0.2 electron followed the gradient poorly.", "At Sc, Ru and Pd, a coarser mesh of k-points may change the gradient by up to a quarter, or by 0.04 × 10²¹ V/m² where it is small."]}, "run_times": {"this_property": ["Our DFT code, r²SCAN single point with electric field gradients (9 atoms, 2,904 k-points): 27 s on 16 vCPUs (Intel Xeon).", "Our DFT code, r²SCAN single point with electric field gradients (9 atoms, 1,539 k-points): 55 s on 4 vCPUs (Intel Xeon).", "Our DFT code, r²SCAN single point (9 atoms, 735 k-points): 50 s on 4 vCPUs (Intel Xeon).", "Together these used 14 vCPU-minutes."]}}